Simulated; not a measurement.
{"formula": "Na2Sr2USe6", "space_group": "C2/m", "property": "band gap", "method": {"name": "HSE06, without phonons or spin–orbit coupling, but for the values that name the coupling", "program": "dft", "known_error": "In our three tests on gaps that end in an empty f level, HSE06 without spin–orbit coupling lay 0 to 1.1 eV above the measured optical gap."}, "notes": ["The change that spin–orbit coupling makes to the gap is from HSE06 made self-consistent with it.", "Coordinates of k are in the reciprocal axes of the conventional cell."], "values": {"band_gap_eV": 1.92, "gap_type": "direct", "valence_top_at": "zone-boundary point k = (0.5, 0.5, −0.5)", "conduction_bottom_at": "zone-boundary point k = (0.5, 0.5, −0.5)", "least_direct_gap_eV": 1.92, "band_gap_with_spin_orbit_eV": 1.64, "gap_type_with_spin_orbit": "indirect", "least_direct_gap_with_spin_orbit_eV": 1.71}, "structure": {"cell": {"a": 7.575, "b": 12.673, "c": 7.129, "beta": 110.73}, "sites": [["Na", "4g", 0, 0.1752, 0], ["Sr", "4h", 0, 0.3361, 0.5], ["U", "2c", 0, 0, 0.5], ["Se", "4i", 0.2106, 0, 0.2657], ["Se", "8j", 0.2281, 0.1498, 0.7381]], "relaxed_in": "r²SCAN+rVV10", "starting_structure": "a calculated one from the Alexandria database"}, "ground_state": {"method": "r²SCAN+rVV10", "program": "dft", "energy_above_hull_meV_per_atom": 90, "band_gap_eV": 0.83, "band_gap_with_spin_orbit_eV": 0.69, "magnetic_order": "none"}, "run_times": {"this_property": ["HSE06 single point with band energies, 2 runs (11 atoms): 32 s (18 k-points, bands at 1 k-point) and 2.5 min (60 k-points, bands at 6 k-points) on 16 vCPUs (AMD EPYC).", "HSE06+SOC single point with band energies (11 atoms, 18 k-points, bands at 1 k-point): 5.2 min on 32 vCPUs (Intel Xeon).", "Together these used 3.6 vCPU-hours."]}}